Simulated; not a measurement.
{"formula": "Ag2ZnSiO4", "space_group": "Pc", "property": "Bader charges", "method": {"name": "r²SCAN, with Bader's analysis of the density", "program": "our DFT code", "known_error": "In our tests on over 100 crystals, our DFT code's and VASP's mean charges of an element differed by 0.01 e in the median, and by about 0.3 e at most, in perchlorates, where our DFT code's match a calculation with all the electrons."}, "notes": ["A Bader charge is not an oxidation state: in a salt it's usually smaller, and in an alloy it also counts how the atoms share the space.", "Our own script averages the atoms' charges, and gives any maximum of the density on a bond between two like atoms of a non-metal or metalloid to those atoms.", "The remaining notes are on the crystal's structure and ground state.", "r²SCAN puts Cu's and Ag's filled d levels too high, so such a compound's gap is typically 0.8 to 1.5 eV too narrow, and can close."], "structure": {"cell": {"a": 5.468, "b": 5.454, "c": 8.779, "beta": 127.53}, "sites": [["Ag", "2a", 0, 0.1992, 0], ["Ag", "2a", 0.2194, 0.2986, 0.7348], ["Zn", "2a", 0.4805, 0.1912, 0.4919], ["Si", "2a", 0.7337, 0.3117, 0.2436], ["O", "2a", 0.0643, 0.2892, 0.2812], ["O", "2a", 0.4735, 0.154, 0.0509], ["O", "2a", 0.6248, 0.4012, 0.7109], ["O", "2a", 0.7683, 0.2069, 0.4305]], "relaxed_in": "r²SCAN", "starting_structure": "a measured one from the Crystallography Open Database"}, "values": {"mean_charges_e": {"Ag": 0.64, "Zn": 1.35, "Si": 3.3, "O": -1.48}, "mean_basin_volumes_Å3": {"Ag": 18.7, "Zn": 10.1, "Si": 2.8, "O": 13.4}}, "ground_state": {"method": "r²SCAN", "program": "our DFT code", "energy_above_hull_meV_per_atom": 15, "magnetic_order": "none"}, "run_times": {"this_property": ["Our DFT code, r²SCAN single point with Bader charges (16 atoms, 200 k-points): 19 s on 16 vCPUs (AMD EPYC)."]}}